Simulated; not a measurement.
{"formula": "BaCo2Al5", "space_group": "Immm", "property": "magnetic moments under pressure", "method": {"name": "r²SCAN, from cells of slightly less and more volume with the shape and atoms relaxed, at 0 K", "program": "dft", "known_error": "In our tests of r²SCAN on three strongly magnetic metals, the net moment's fall with pressure was within 12% of the measured one in two of them, but three times too small in YFe₂, and in 29 crystals whose d ln m/d ln V was 1 or more, another meta-GGA found no magnetic order in half, and typically differed by a factor of two in the rest."}, "notes": ["The remaining notes are on the crystal's structure and ground state.", "r²SCAN puts the magnetic metals Cr, Fe and Co too low in energy beside many of their compounds, so one that has been made can seem unstable, most of all where that element is among its competing phases."], "caution": "Some of these results are doubtful; see the notes after them.", "values": {"log_moment_slope_with_log_volume": null, "hydrostatic_bulk_modulus_GPa": 55.7}, "structure": {"cell": {"a": 4.079, "b": 7.049, "c": 10.424}, "sites": [["Ba", "2a", 0, 0, 0], ["Co", "4j", 0.5, 0, 0.2826], ["Al", "2d", 0.5, 0, 0.5], ["Al", "8l", 0, 0.1857, 0.3198]], "relaxed_in": "r²SCAN", "starting_structure": "a calculated one from the Alexandria database"}, "ground_state": {"method": "r²SCAN", "program": "dft", "energy_above_hull_meV_per_atom": 129, "magnetic_order": "antiferromagnetic"}, "notes_on_the_results": {"notes": ["With 2% less and more volume (steps of 0.02 in ln V), and the shape and atoms relaxed, in the same magnetic order, the pressure changes by +1.09 and −1.14 GPa, which is a bulk modulus of 55.7 GPa. Each 1% of volume changes a by 0.35%, b by 0.10% and c by 0.55%.", "The integral of the spin density's size, which is 0.20 μB per atom, changes by −5.47% when squeezed and by +1.85% when stretched. Those make no single slope, as where the spin state changes. The squeezed side alone gives a d ln m/d ln V of 2.74 and the stretched side 0.92, and neither counts as a result.", "The remaining notes are on the crystal's structure and ground state.", "Only some starts reach its moments, and DFT often gives such a metal moments that the real one lacks, so this one's may not be real."]}, "run_times": {"this_property": ["r²SCAN relaxation in a fixed cell, 8 runs (16 atoms, 288 k-points, spin-polarised): from 25 s (1 step) to 90 s (4 steps) on 16 vCPUs (Intel Xeon), summing to 7.0 min."]}}